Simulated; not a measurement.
{"material": "CaGe on In₂AsP(110)", "family": "metallic compounds on III–V and II–VI semiconductors", "design": {"semiconductor": "In2AsP", "face": "(110)", "contact": "CaGe"}, "name": "CaGe on In₂AsP(110)", "semiconductor": "In2AsP", "semiconductor_face": "(110)", "contact": "CaGe", "contact_structure": "CrB type", "contact_space_group": "Cmcm", "spin": "none, so any magnetic order is left out", "terminating_element": null, "segregated_element": null, "method": "Periodic cells of alternating semiconductor and contact, each with two interfaces and its own orientation of the contact, which takes the strain. The learned potential PET-MAD chose each cell's endings and arrangement. Our DFT code then relaxed all but the semiconductor's middle in r²SCAN (PAW, 480 eV). A barrier joins r²SCAN's Fermi level to the bulk's HSE06 band edges through the electrostatic potential in that middle, with spin–orbit coupling in the valence edge. It and the interface energy are means of the cell's two interfaces. The interface energy is against the bulk semiconductor and the strained contact, whose strain energy is the learned potential's, at the chemical potentials given, which are in the middle of any range that is left free, and against the pure element for any added atoms. That with no reservoir has each cell at the potentials that favour it least, of those that the two crystals allow with the difference between the two mixed elements held as given. A relaxation has settled once its forces are under 0.12 eV/Å and the next step promises under 0.03 eV, or once they are under 0.35 eV/Å and two steps have gained under 0.03 eV.", "check_against_measurements": {"summary": "This method failed its comparison with measurements on such contacts. Against 47 published barriers of cleanly laid contacts on III–V crystals, nearly all pure metals and two on an antimony-covered face, it was 0.30 eV off (root mean square), and 0.19 eV too low on average. The difference between two contacts on one crystal was 0.22 eV off, which is worse than the 0.17 eV of predicting none, though the difference between two semiconductors under one metal did beat that. These compounds, the ordered alloys and interface energies are unchecked. So these values are this method's, and aren't known to be a real contact's.", "properties": {}}, "notes": ["arsenic's chemical potential is against its layers as r²SCAN relaxed them, which lie much further apart than in grey arsenic", "every interface is clean and at 0 K; the search lets the outer 3 to 4 Å of each crystal mix, which for a reactive metal can take up most or all of the contact, as that may be only 11 Å thick", "the search is short and can miss the lowest arrangement, and the barriers have no image lowering or band bending", "the k-mesh is shifted to leave out the zone's centre, so states at a band's very edge aren't sampled; a negative barrier means that the Fermi level lies in the band, and its size is rough", "VASP supplied the band edges' small steps from the k-mesh to the true extrema, and the spin–orbit shift", "the two mixed elements' chemical potentials differ as the energies of formation of InAs and InP do, or as nearly as the contact allows", "In₂AsP is an ordered crystal, which stands for the alloy with equal parts"], "caution": "Some of these results are doubtful; see the notes after them.", "electron_barrier_eV": -0.29, "hole_barrier_eV": 1.04, "hse06_band_gap_eV": 0.75, "interface_energy_J_per_m2": -0.36, "interface_energy_with_no_reservoir_J_per_m2": 0.33, "values_are": "means over the cells", "cells_without_a_result": 0, "barrier_standard_error_eV": 0.09, "barrier_standard_error_is": "from the difference between a cell's two interfaces", "chemical_potentials_against_the_elements_eV": {"In": -0.37, "As": -0.39, "P": -0.37, "Ca": -0.76, "Ge": -0.76}, "cells": [{"contact_face": "(010)", "contact_strains_percent": [-0.1, -6.8], "area_angstrom2": 102.0, "formula": "As25Ca36Ge24In46P25", "electron_barrier_eV": -0.23, "hole_barrier_eV": 0.98, "interface_energy_J_per_m2": -0.67, "rough_electron_barriers_at_the_semiconductors_upper_and_lower_faces_from_the_field_in_its_middle_eV": [0.02, -0.49], "depth_of_the_deepest_atom_whose_bonding_differs_from_the_bulks_angstrom": 4.1, "k_mesh": [4, 2, 1], "largest_force_eV_per_angstrom": 0.054, "relaxation_settled": true, "thickest_mixed_layer_angstrom": 3.6, "contact_atoms": 60, "contact_atoms_over_3.6_angstrom_from_the_semiconductors": 34, "structure_from_the_learned_potential": {"lattice_angstrom": [[8.496, 0.0, 0.0], [0.0, 12.002, 0.0], [0.67, -3.348, 39.753]], "species": ["Ge", "Ge", "Ge", "Ge", "Ge", "Ge", "Ca", "Ca", "Ca", "Ca", "Ca", "Ca", "In", "In", "P", "Ca", "Ca", "Ca", "P", "P", "As", "P", "In", "Ca", "Ca", "As", "As", "In", "In", "As", "Ca", "In", "P", "P", "In", "P", "In", "P", "In", "In", "As", "As", "As", "As", "In", "In", "In", "In", "In", "P", "In", "P", "In", "P", "In", "P", "As", "As", "As", "As", "In", "In", "In", "In", "In", "P", "In", "P", "In", "P", "In", "P", "As", "As", "As", "As", "In", "In", "In", "In", "In", "P", "In", "P", "In", "P", "In", "P", "As", "In", "In", "As", "As", "In", "In", "As", "In", "P", "P", "In", "P", "In", "In", "P", "Ca", "In", "Ca", "In", "In", "In", "Ca", "Ca", "As", "As", "As", "As", "Ca", "As", "P", "Ca", "Ca", "Ca", "Ca", "Ca", "Ca", "Ca", "Ge", "Ge", "Ge", "Ge", "Ge", "Ge", "Ge", "Ge", "Ge", "Ge", "Ge", "Ge", "Ca", "Ca", "Ca", "Ca", "Ca", "Ca", "Ca", "Ca", "Ca", "Ca", "Ca", "Ca", "Ge", "Ge", "Ge", "Ge", "Ge", "Ge"], "cartesian_positions_angstrom": [[4.101, 8.021, -15.724], [8.346, 8.152, -15.708], [4.105, 11.997, -15.698], [8.35, 3.906, -15.575], [8.347, 11.962, -15.578], [4.107, 4.021, -15.515], [2.012, 1.927, -14.855], [6.204, 1.918, -14.821], [2.071, 10.041, -14.806], [6.334, 6.054, -14.766], [6.124, 10.041, -14.796], [1.87, 6.056, -14.753], [4.101, 7.651, -12.891], [8.34, 8.544, -12.884], [8.325, 6.094, -12.651], [4.169, 3.81, -12.369], [8.396, 3.515, -12.187], [8.347, 11.78, -12.07], [2.193, 9.268, -12.026], [5.976, 9.295, -11.94], [2.135, 1.748, -11.927], [6.202, 1.811, -11.888], [4.294, 11.997, -11.248], [1.806, 6.626, -10.553], [6.448, 6.646, -10.499], [4.188, 4.709, -9.628], [8.277, 10.599, -9.514], [6.275, 2.959, -9.516], [2.138, 2.895, -9.474], [8.478, 4.493, -9.399], [2.48, 10.032, -9.277], [5.856, 9.815, -9.162], [2.12, 7.622, -7.615], [6.31, 7.574, -7.584], [4.481, 11.944, -7.503], [2.273, 1.379, -7.444], [0.036, 0.063, -7.42], [6.425, 1.547, -7.421], [4.188, 6.125, -7.339], [8.499, 6.162, -7.315], [0.0, 10.502, -5.309], [0.0, 4.501, -5.309], [4.248, 10.502, -5.309], [4.248, 4.501, -5.309], [6.372, 8.954, -5.309], [6.372, 2.953, -5.309], [2.124, 8.954, -5.309], [2.124, 2.953, -5.309], [0.0, 0.047, -3.186], [6.372, 7.501, -3.186], [0.0, 6.048, -3.186], [6.372, 1.5, -3.186], [4.248, 0.047, -3.186], [2.124, 7.501, -3.186], [4.248, 6.048, -3.186], [2.124, 1.5, -3.186], [0.0, 10.502, -1.062], [0.0, 4.501, -1.062], [4.248, 10.502, -1.062], [4.248, 4.501, -1.062], [6.372, 8.954, -1.062], [6.372, 2.953, -1.062], [2.124, 8.954, -1.062], [2.124, 2.953, -1.062], [0.0, 0.047, 1.062], [6.372, 7.501, 1.062], [0.0, 6.048, 1.062], [6.372, 1.5, 1.062], [4.248, 0.047, 1.062], [2.124, 7.501, 1.062], [4.248, 6.048, 1.062], [2.124, 1.5, 1.062], [0.0, 10.502, 3.186], [0.0, 4.501, 3.186], [4.248, 10.502, 3.186], [4.248, 4.501, 3.186], [6.372, 8.954, 3.186], [6.372, 2.953, 3.186], [2.124, 8.954, 3.186], [2.124, 2.953, 3.186], [0.0, 0.047, 5.309], [6.372, 7.501, 5.309], [0.0, 6.048, 5.309], [6.372, 1.5, 5.309], [4.248, 0.047, 5.309], [2.124, 7.501, 5.309], [4.248, 6.048, 5.309], [2.124, 1.5, 5.309], [4.291, 10.447, 7.344], [2.163, 8.928, 7.387], [6.458, 8.954, 7.393], [4.206, 4.506, 7.434], [8.447, 4.47, 7.462], [2.086, 2.9, 7.467], [6.28, 2.904, 7.478], [0.026, 10.598, 7.576], [4.109, 11.955, 9.46], [2.367, 7.503, 9.622], [1.995, 1.543, 9.629], [4.477, 5.862, 9.647], [6.439, 7.667, 9.662], [0.186, 5.751, 9.744], [8.152, 0.41, 9.739], [5.973, 1.761, 9.751], [0.302, 9.325, 10.211], [4.215, 9.25, 10.804], [3.58, 2.082, 11.945], [0.654, 3.754, 12.042], [7.578, 11.451, 12.376], [4.689, 5.383, 12.443], [6.753, 7.709, 12.532], [1.76, 6.804, 12.609], [0.389, 9.27, 13.239], [4.155, 8.116, 13.301], [0.902, 1.267, 13.323], [5.212, 0.126, 13.44], [2.743, 10.768, 13.566], [7.162, 5.12, 13.661], [2.778, 4.272, 13.684], [6.827, 2.346, 13.836], [0.634, 4.607, 15.934], [4.72, 4.722, 15.956], [4.837, 8.697, 16.113], [0.48, 8.684, 16.128], [0.529, 0.631, 16.209], [4.769, 0.62, 16.265], [2.648, 10.655, 17.014], [6.9, 2.647, 16.988], [2.65, 6.683, 16.991], [6.91, 6.691, 17.01], [2.665, 2.637, 17.074], [6.904, 10.652, 17.126], [6.897, 0.672, 18.671], [2.647, 0.654, 18.685], [6.898, 4.663, 18.528], [2.65, 4.664, 18.604], [6.9, 8.66, 18.702], [2.648, 8.658, 18.591], [4.789, 2.674, 19.329], [0.516, 2.667, 19.325], [4.772, 6.654, 19.284], [0.528, 6.652, 19.288], [4.76, 10.658, 19.358], [0.544, 10.657, 19.358], [6.909, 0.657, 21.865], [2.649, 0.657, 21.872], [6.914, 4.654, 21.806], [2.64, 4.653, 21.812], [6.91, 8.674, 21.808], [2.645, 8.672, 21.8], [4.782, 2.632, 22.574], [0.528, 2.632, 22.593], [4.778, 6.672, 22.43], [0.526, 6.712, 22.464], [4.781, 10.686, 22.529], [0.529, 10.636, 22.53]]}, "structure_relaxed_in_r2scan": {"lattice_angstrom": [[8.496, 0.0, 0.0], [0.0, 12.002, 0.0], [0.67, -3.325, 39.737]], "species": ["Ge", "Ge", "Ge", "Ge", "Ge", "Ge", "Ca", "Ca", "Ca", "Ca", "Ca", "Ca", "In", "In", "P", "Ca", "Ca", "Ca", "P", "P", "As", "P", "In", "Ca", "Ca", "As", "As", "In", "In", "As", "Ca", "In", "P", "P", "In", "P", "In", "P", "In", "In", "As", "As", "As", "As", "In", "In", "In", "In", "In", "P", "In", "P", "In", "P", "In", "P", "As", "As", "As", "As", "In", "In", "In", "In", "In", "P", "In", "P", "In", "P", "In", "P", "As", "As", "As", "As", "In", "In", "In", "In", "In", "P", "In", "P", "In", "P", "In", "P", "As", "In", "In", "As", "As", "In", "In", "As", "In", "P", "P", "In", "P", "In", "In", "P", "Ca", "In", "Ca", "In", "In", "In", "Ca", "Ca", "As", "As", "As", "As", "Ca", "As", "P", "Ca", "Ca", "Ca", "Ca", "Ca", "Ca", "Ca", "Ge", "Ge", "Ge", "Ge", "Ge", "Ge", "Ge", "Ge", "Ge", "Ge", "Ge", "Ge", "Ca", "Ca", "Ca", "Ca", "Ca", "Ca", "Ca", "Ca", "Ca", "Ca", "Ca", "Ca", "Ge", "Ge", "Ge", "Ge", "Ge", "Ge"], "cartesian_positions_angstrom": [[4.102, 7.986, -15.704], [8.34, 8.066, -15.756], [4.111, 11.962, -15.708], [8.356, 3.896, -15.61], [8.349, 11.938, -15.559], [4.11, 3.988, -15.538], [2.006, 1.909, -14.862], [6.215, 1.908, -14.829], [2.056, 9.99, -14.794], [6.364, 6.038, -14.787], [6.145, 9.994, -14.782], [1.846, 6.04, -14.76], [4.125, 7.617, -12.883], [8.338, 8.636, -12.916], [8.303, 6.162, -12.651], [4.166, 3.843, -12.392], [8.379, 3.566, -12.237], [8.304, 11.807, -12.061], [2.223, 9.209, -12.024], [5.961, 9.292, -11.875], [2.109, 1.812, -11.943], [6.188, 1.866, -11.908], [4.265, 12.086, -11.166], [1.801, 6.639, -10.577], [6.458, 6.678, -10.493], [4.193, 4.708, -9.631], [8.277, 10.54, -9.518], [6.284, 2.965, -9.514], [2.125, 2.911, -9.476], [8.475, 4.514, -9.42], [2.498, 10.019, -9.321], [5.821, 9.79, -9.158], [2.129, 7.624, -7.605], [6.327, 7.57, -7.55], [4.461, 11.923, -7.543], [2.263, 1.398, -7.431], [0.034, 0.062, -7.469], [6.414, 1.539, -7.416], [4.196, 6.13, -7.347], [8.507, 6.165, -7.319], [0.0, 10.502, -5.309], [0.0, 4.501, -5.309], [4.248, 10.502, -5.309], [4.248, 4.501, -5.309], [6.372, 8.954, -5.309], [6.372, 2.953, -5.309], [2.124, 8.954, -5.309], [2.124, 2.953, -5.309], [0.0, 0.047, -3.186], [6.372, 7.501, -3.186], [0.0, 6.048, -3.186], [6.372, 1.5, -3.186], [4.248, 0.047, -3.186], [2.124, 7.501, -3.186], [4.248, 6.048, -3.186], [2.124, 1.5, -3.186], [0.0, 10.502, -1.062], [0.0, 4.501, -1.062], [4.248, 10.502, -1.062], [4.248, 4.501, -1.062], [6.372, 8.954, -1.062], [6.372, 2.953, -1.062], [2.124, 8.954, -1.062], [2.124, 2.953, -1.062], [0.0, 0.047, 1.062], [6.372, 7.501, 1.062], [0.0, 6.048, 1.062], [6.372, 1.5, 1.062], [4.248, 0.047, 1.062], [2.124, 7.501, 1.062], [4.248, 6.048, 1.062], [2.124, 1.5, 1.062], [0.0, 10.502, 3.186], [0.0, 4.501, 3.186], [4.248, 10.502, 3.186], [4.248, 4.501, 3.186], [6.372, 8.954, 3.186], [6.372, 2.953, 3.186], [2.124, 8.954, 3.186], [2.124, 2.953, 3.186], [0.0, 0.047, 5.309], [6.372, 7.501, 5.309], [0.0, 6.048, 5.309], [6.372, 1.5, 5.309], [4.248, 0.047, 5.309], [2.124, 7.501, 5.309], [4.248, 6.048, 5.309], [2.124, 1.5, 5.309], [4.263, 10.505, 7.33], [2.176, 8.948, 7.384], [6.418, 9.033, 7.352], [4.203, 4.508, 7.44], [8.423, 4.508, 7.493], [2.058, 2.92, 7.503], [6.28, 2.901, 7.506], [0.034, 10.618, 7.569], [4.085, 11.925, 9.525], [2.392, 7.569, 9.583], [1.99, 1.55, 9.665], [4.467, 5.934, 9.642], [6.264, 7.886, 9.632], [0.049, 5.805, 9.843], [8.143, 0.389, 9.825], [5.967, 1.741, 9.772], [0.277, 9.28, 10.195], [4.195, 9.276, 10.764], [3.641, 2.063, 11.971], [0.693, 3.569, 11.868], [7.678, 11.388, 12.503], [4.682, 5.352, 12.464], [6.78, 7.568, 12.39], [1.796, 6.736, 12.459], [0.392, 9.136, 13.214], [4.184, 8.092, 13.256], [1.039, 1.162, 13.458], [5.262, 0.088, 13.462], [2.756, 10.703, 13.461], [7.094, 5.063, 13.715], [2.764, 4.25, 13.684], [6.935, 2.284, 13.817], [0.659, 4.595, 15.846], [4.741, 4.694, 15.871], [4.854, 8.67, 16.049], [0.494, 8.654, 16.096], [0.553, 0.593, 16.241], [4.763, 0.596, 16.231], [2.669, 10.609, 17.044], [6.908, 2.625, 16.994], [2.663, 6.648, 17.03], [6.922, 6.672, 17.038], [2.675, 2.627, 17.1], [6.907, 10.611, 17.139], [6.903, 0.652, 18.653], [2.663, 0.613, 18.675], [6.912, 4.632, 18.538], [2.663, 4.646, 18.636], [6.915, 8.634, 18.725], [2.661, 8.63, 18.616], [4.799, 2.655, 19.317], [0.526, 2.646, 19.322], [4.79, 6.627, 19.285], [0.538, 6.63, 19.305], [4.778, 10.628, 19.357], [0.545, 10.638, 19.368], [6.92, 0.636, 21.833], [2.656, 0.63, 21.84], [6.92, 4.63, 21.792], [2.65, 4.635, 21.808], [6.924, 8.66, 21.812], [2.646, 8.658, 21.8], [4.794, 2.616, 22.556], [0.546, 2.585, 22.441], [4.79, 6.654, 22.422], [0.536, 6.703, 22.442], [4.791, 10.678, 22.518], [0.537, 10.622, 22.523]]}}, {"contact_face": "(110)", "contact_strains_percent": [5.9, 2.6], "area_angstrom2": 76.5, "formula": "As18Ca26Ge18In32P17", "electron_barrier_eV": -0.49, "hole_barrier_eV": 1.24, "interface_energy_J_per_m2": -0.31, "rough_electron_barriers_at_the_semiconductors_upper_and_lower_faces_from_the_field_in_its_middle_eV": [-0.33, -0.65], "depth_of_the_deepest_atom_whose_bonding_differs_from_the_bulks_angstrom": 4.1, "k_mesh": [4, 4, 1], "largest_force_eV_per_angstrom": 0.079, "relaxation_settled": true, "thickest_mixed_layer_angstrom": 3.1, "contact_atoms": 44, "contact_atoms_over_3.6_angstrom_from_the_semiconductors": 29, "structure_from_the_learned_potential": {"lattice_angstrom": [[4.248, 6.001, 0.0], [-8.496, 6.001, 0.0], [-3.465, 1.922, 39.115]], "species": ["Ge", "Ge", "Ge", "Ge", "Ge", "Ge", "Ca", "Ca", "Ca", "Ca", "Ca", "Ca", "P", "P", "In", "Ca", "As", "In", "As", "As", "In", "In", "P", "In", "In", "In", "P", "P", "As", "As", "As", "In", "In", "In", "In", "P", "In", "P", "In", "P", "As", "As", "As", "In", "In", "In", "In", "P", "In", "P", "In", "P", "As", "As", "As", "In", "In", "In", "In", "P", "In", "P", "In", "P", "As", "In", "In", "In", "As", "As", "In", "P", "P", "In", "P", "In", "Ca", "In", "As", "As", "Ca", "Ca", "Ca", "As", "Ca", "Ca", "Ca", "Ge", "Ge", "Ge", "Ge", "Ge", "Ge", "Ca", "Ca", "Ca", "Ca", "Ca", "Ca", "Ge", "Ge", "Ge", "Ge", "Ge", "Ge", "Ca", "Ca", "Ca", "Ca", "Ca", "Ca"], "cartesian_positions_angstrom": [[0.13, 7.561, -15.593], [1.565, 3.535, -15.539], [-5.515, 5.51, -15.514], [-7.662, 6.964, -14.973], [-0.524, 5.071, -14.804], [-1.939, 9.069, -14.691], [-4.805, 8.038, -13.974], [2.309, 6.11, -13.98], [-3.311, 4.064, -13.793], [0.29, 3.002, -12.552], [-0.776, 7.074, -12.43], [-6.694, 5.126, -12.225], [-2.358, 2.075, -11.985], [-5.975, 7.718, -11.523], [-3.671, 6.434, -11.452], [2.282, 6.21, -10.055], [-0.018, 4.649, -9.836], [-2.286, 8.532, -9.703], [-4.085, 10.52, -9.664], [-4.532, 4.554, -9.655], [-2.273, 3.305, -9.641], [-6.286, 8.991, -9.399], [-2.104, 1.546, -7.568], [-0.031, 6.021, -7.462], [-8.401, 6.008, -7.436], [-4.281, 6.013, -7.437], [-2.142, 7.454, -7.388], [-6.357, 7.51, -7.367], [-4.248, 4.501, -5.309], [-4.248, 10.502, -5.309], [0.0, 4.501, -5.309], [-2.124, 8.954, -5.309], [-6.372, 8.954, -5.309], [-2.124, 2.953, -5.309], [-4.248, 6.048, -3.186], [-2.124, 7.501, -3.186], [0.0, 0.047, -3.186], [-6.372, 7.501, -3.186], [0.0, 6.048, -3.186], [-2.124, 1.5, -3.186], [-4.248, 4.501, -1.062], [-4.248, 10.502, -1.062], [0.0, 4.501, -1.062], [-2.124, 8.954, -1.062], [-6.372, 8.954, -1.062], [-2.124, 2.953, -1.062], [-4.248, 6.048, 1.062], [-2.124, 7.501, 1.062], [0.0, 0.047, 1.062], [-6.372, 7.501, 1.062], [0.0, 6.048, 1.062], [-2.124, 1.5, 1.062], [-4.248, 4.501, 3.186], [-4.248, 10.502, 3.186], [0.0, 4.501, 3.186], [-2.124, 8.954, 3.186], [-6.372, 8.954, 3.186], [-2.124, 2.953, 3.186], [-4.248, 6.048, 5.309], [-2.124, 7.501, 5.309], [0.0, 0.047, 5.309], [-6.372, 7.501, 5.309], [0.0, 6.048, 5.309], [-2.124, 1.5, 5.309], [-4.229, 4.481, 7.382], [-2.058, 8.922, 7.407], [-2.105, 2.926, 7.419], [2.058, 2.936, 7.456], [-0.015, 4.518, 7.453], [-4.245, 10.557, 7.557], [-4.196, 6.015, 9.454], [-2.035, 7.527, 9.569], [1.916, 7.571, 9.584], [-0.127, 0.329, 9.712], [-6.398, 7.615, 9.802], [-0.107, 5.731, 9.845], [-4.16, 9.143, 10.036], [-1.653, 3.295, 11.444], [-3.796, 4.985, 11.781], [-4.318, 10.97, 12.113], [-1.064, 8.614, 12.204], [1.359, 3.899, 12.35], [-6.105, 6.168, 12.945], [0.512, 6.488, 13.118], [-1.052, 1.171, 14.043], [-2.148, 5.254, 14.078], [-3.919, 9.362, 14.461], [-6.747, 8.274, 15.171], [-5.342, 4.208, 15.288], [0.352, 6.269, 15.537], [-0.333, 3.692, 16.008], [-1.862, 7.755, 16.011], [-7.402, 5.806, 16.047], [2.485, 4.771, 17.192], [-3.159, 2.798, 17.118], [-4.589, 6.714, 17.116], [-2.192, 9.856, 18.294], [0.647, 1.862, 18.28], [-0.79, 5.845, 18.314], [-5.019, 8.858, 19.418], [2.066, 6.87, 19.47], [-3.591, 4.853, 19.442], [-5.724, 6.37, 20.131], [1.358, 4.346, 20.155], [-0.081, 8.352, 20.072], [-4.305, 11.365, 21.283], [-1.473, 3.343, 21.262], [-2.892, 7.369, 21.265], [-4.707, 4.479, 22.372], [-6.11, 8.46, 22.433], [0.951, 6.452, 22.392]]}, "structure_relaxed_in_r2scan": {"lattice_angstrom": [[4.248, 6.001, 0.0], [-8.496, 6.001, 0.0], [-3.453, 1.936, 39.121]], "species": ["Ge", "Ge", "Ge", "Ge", "Ge", "Ge", "Ca", "Ca", "Ca", "Ca", "Ca", "Ca", "P", "P", "In", "Ca", "As", "In", "As", "As", "In", "In", "P", "In", "In", "In", "P", "P", "As", "As", "As", "In", "In", "In", "In", "P", "In", "P", "In", "P", "As", "As", "As", "In", "In", "In", "In", "P", "In", "P", "In", "P", "As", "As", "As", "In", "In", "In", "In", "P", "In", "P", "In", "P", "As", "In", "In", "In", "As", "As", "In", "P", "P", "In", "P", "In", "Ca", "In", "As", "As", "Ca", "Ca", "Ca", "As", "Ca", "Ca", "Ca", "Ge", "Ge", "Ge", "Ge", "Ge", "Ge", "Ca", "Ca", "Ca", "Ca", "Ca", "Ca", "Ge", "Ge", "Ge", "Ge", "Ge", "Ge", "Ca", "Ca", "Ca", "Ca", "Ca", "Ca"], "cartesian_positions_angstrom": [[0.114, 7.555, -15.572], [1.529, 3.533, -15.544], [-5.533, 5.52, -15.49], [-7.659, 6.959, -14.949], [-0.508, 5.06, -14.847], [-1.945, 9.096, -14.711], [-4.802, 8.052, -13.987], [2.307, 6.124, -14.023], [-3.309, 4.068, -13.813], [0.284, 3.004, -12.587], [-0.804, 7.094, -12.507], [-6.785, 5.135, -12.312], [-2.367, 2.079, -11.981], [-5.982, 7.694, -11.526], [-3.683, 6.435, -11.431], [2.268, 6.194, -10.075], [-0.009, 4.623, -9.812], [-2.206, 8.578, -9.738], [-4.09, 10.516, -9.658], [-4.508, 4.589, -9.62], [-2.278, 3.288, -9.639], [-6.275, 8.967, -9.408], [-2.104, 1.542, -7.553], [-0.031, 6.024, -7.474], [-8.404, 6.0, -7.456], [-4.254, 6.027, -7.437], [-2.13, 7.482, -7.395], [-6.353, 7.503, -7.353], [-4.248, 4.501, -5.309], [-4.248, 10.502, -5.309], [0.0, 4.501, -5.309], [-2.124, 8.954, -5.309], [-6.372, 8.954, -5.309], [-2.124, 2.953, -5.309], [-4.248, 6.048, -3.186], [-2.124, 7.501, -3.186], [0.0, 0.047, -3.186], [-6.372, 7.501, -3.186], [0.0, 6.048, -3.186], [-2.124, 1.5, -3.186], [-4.248, 4.501, -1.062], [-4.248, 10.502, -1.062], [0.0, 4.501, -1.062], [-2.124, 8.954, -1.062], [-6.372, 8.954, -1.062], [-2.124, 2.953, -1.062], [-4.248, 6.048, 1.062], [-2.124, 7.501, 1.062], [0.0, 0.047, 1.062], [-6.372, 7.501, 1.062], [0.0, 6.048, 1.062], [-2.124, 1.5, 1.062], [-4.248, 4.501, 3.186], [-4.248, 10.502, 3.186], [0.0, 4.501, 3.186], [-2.124, 8.954, 3.186], [-6.372, 8.954, 3.186], [-2.124, 2.953, 3.186], [-4.248, 6.048, 5.309], [-2.124, 7.501, 5.309], [0.0, 0.047, 5.309], [-6.372, 7.501, 5.309], [0.0, 6.048, 5.309], [-2.124, 1.5, 5.309], [-4.22, 4.484, 7.372], [-2.053, 8.921, 7.427], [-2.08, 2.934, 7.435], [2.056, 2.96, 7.456], [-0.01, 4.55, 7.434], [-4.237, 10.566, 7.547], [-4.192, 6.004, 9.472], [-2.041, 7.524, 9.564], [1.922, 7.566, 9.568], [-0.119, 0.347, 9.728], [-6.38, 7.614, 9.749], [-0.107, 5.693, 9.903], [-4.16, 9.144, 10.033], [-1.624, 3.285, 11.435], [-3.791, 4.939, 11.773], [-4.315, 10.965, 12.116], [-1.118, 8.611, 12.241], [1.339, 3.892, 12.387], [-6.073, 6.145, 13.003], [0.477, 6.479, 13.16], [-1.061, 1.188, 14.018], [-2.16, 5.248, 14.081], [-3.951, 9.376, 14.49], [-6.771, 8.262, 15.19], [-5.368, 4.191, 15.277], [0.326, 6.248, 15.572], [-0.339, 3.691, 16.024], [-1.851, 7.751, 16.043], [-7.402, 5.82, 16.053], [2.482, 4.778, 17.207], [-3.164, 2.795, 17.117], [-4.593, 6.715, 17.123], [-2.208, 9.866, 18.298], [0.636, 1.87, 18.298], [-0.797, 5.838, 18.334], [-5.035, 8.865, 19.454], [2.053, 6.867, 19.485], [-3.618, 4.842, 19.442], [-5.699, 6.387, 20.126], [1.387, 4.356, 20.159], [-0.035, 8.365, 20.09], [-4.291, 11.379, 21.3], [-1.458, 3.339, 21.278], [-2.868, 7.388, 21.273], [-4.712, 4.488, 22.373], [-6.119, 8.472, 22.433], [0.933, 6.462, 22.412]]}}, {"contact_face": "(110)", "contact_strains_percent": [6.0, 2.5], "area_angstrom2": 51.0, "formula": "As14Ca16Ge12In25P12", "electron_barrier_eV": -0.25, "hole_barrier_eV": 1.0, "interface_energy_J_per_m2": -0.29, "rough_electron_barriers_at_the_semiconductors_upper_and_lower_faces_from_the_field_in_its_middle_eV": [-0.09, -0.42], "k_mesh": [4, 4, 1], "largest_force_eV_per_angstrom": 0.048, "relaxation_settled": true, "thickest_mixed_layer_angstrom": 0.0, "contact_atoms": 28, "contact_atoms_over_3.6_angstrom_from_the_semiconductors": 20, "structure_from_the_learned_potential": {"lattice_angstrom": [[4.248, 6.001, 0.0], [-4.248, 6.001, 0.0], [-0.026, 0.751, 41.427]], "species": ["Ge", "Ge", "Ge", "Ge", "Ca", "Ca", "Ca", "Ca", "As", "As", "In", "P", "P", "In", "In", "In", "As", "As", "In", "P", "P", "In", "In", "As", "As", "In", "In", "In", "P", "In", "P", "As", "As", "In", "In", "In", "P", "In", "P", "As", "As", "In", "In", "In", "P", "In", "P", "In", "In", "As", "As", "In", "In", "P", "P", "As", "As", "In", "In", "Ca", "Ca", "Ca", "Ca", "Ge", "Ge", "Ge", "Ge", "Ca", "Ca", "Ca", "Ca", "Ge", "Ge", "Ge", "Ge", "Ca", "Ca", "Ca", "Ca"], "cartesian_positions_angstrom": [[0.023, 3.017, -17.66], [-0.002, 9.018, -17.659], [2.136, 7.578, -16.909], [-2.113, 7.578, -16.791], [2.135, 4.607, -16.039], [-2.114, 4.566, -15.938], [0.213, 7.729, -14.513], [-0.197, 1.727, -14.509], [0.051, 10.726, -13.912], [-0.03, 4.727, -13.918], [2.134, 3.588, -13.048], [2.135, 7.616, -11.953], [-2.112, 7.509, -11.632], [4.161, 6.056, -11.573], [0.109, 6.054, -11.577], [2.132, 8.905, -9.702], [-0.012, 4.485, -9.527], [0.03, 10.484, -9.524], [-2.116, 8.965, -9.449], [2.127, 7.533, -7.505], [-2.121, 7.476, -7.405], [0.021, 6.064, -7.401], [-0.016, 0.063, -7.4], [0.0, 10.502, -5.309], [0.0, 4.501, -5.309], [-2.124, 8.954, -5.309], [2.124, 8.954, -5.309], [0.0, 0.047, -3.186], [-2.124, 7.501, -3.186], [0.0, 6.048, -3.186], [2.124, 7.501, -3.186], [0.0, 10.502, -1.062], [0.0, 4.501, -1.062], [-2.124, 8.954, -1.062], [2.124, 8.954, -1.062], [0.0, 0.047, 1.062], [-2.124, 7.501, 1.062], [0.0, 6.048, 1.062], [2.124, 7.501, 1.062], [0.0, 10.502, 3.186], [0.0, 4.501, 3.186], [-2.124, 8.954, 3.186], [2.124, 8.954, 3.186], [0.0, 0.047, 5.309], [-2.124, 7.501, 5.309], [0.0, 6.048, 5.309], [2.124, 7.501, 5.309], [-2.128, 8.955, 7.421], [2.119, 8.956, 7.421], [-0.004, 10.504, 7.445], [-0.003, 4.502, 7.445], [-0.008, 0.048, 9.562], [-0.008, 6.049, 9.562], [-2.131, 7.512, 9.561], [2.116, 7.513, 9.561], [-0.013, 4.564, 11.758], [-0.013, 10.565, 11.759], [-2.134, 8.811, 11.805], [2.114, 8.812, 11.806], [-2.137, 5.974, 13.3], [2.11, 5.974, 13.3], [-0.011, 3.165, 14.391], [-0.011, 9.166, 14.391], [-0.013, 0.222, 15.661], [-0.013, 6.223, 15.661], [-2.136, 4.653, 16.168], [2.112, 4.652, 16.166], [2.11, 7.701, 17.409], [-2.138, 7.701, 17.412], [-0.011, 4.992, 18.525], [-0.013, 10.992, 18.525], [-0.016, 2.015, 19.706], [-0.014, 8.016, 19.706], [-2.138, 6.491, 20.358], [2.11, 6.486, 20.346], [-2.139, 3.493, 21.512], [2.109, 3.501, 21.516], [-0.024, 6.825, 22.641], [-0.004, 0.824, 22.64]]}, "structure_relaxed_in_r2scan": {"lattice_angstrom": [[4.248, 6.001, 0.0], [-4.248, 6.001, 0.0], [-0.02, 0.802, 41.477]], "species": ["Ge", "Ge", "Ge", "Ge", "Ca", "Ca", "Ca", "Ca", "As", "As", "In", "P", "P", "In", "In", "In", "As", "As", "In", "P", "P", "In", "In", "As", "As", "In", "In", "In", "P", "In", "P", "As", "As", "In", "In", "In", "P", "In", "P", "As", "As", "In", "In", "In", "P", "In", "P", "In", "In", "As", "As", "In", "In", "P", "P", "As", "As", "In", "In", "Ca", "Ca", "Ca", "Ca", "Ge", "Ge", "Ge", "Ge", "Ca", "Ca", "Ca", "Ca", "Ge", "Ge", "Ge", "Ge", "Ca", "Ca", "Ca", "Ca"], "cartesian_positions_angstrom": [[0.029, 2.998, -17.659], [-0.015, 8.999, -17.66], [2.131, 7.654, -16.962], [-2.117, 7.647, -16.847], [2.131, 4.656, -16.041], [-2.118, 4.609, -15.919], [0.251, 7.746, -14.538], [-0.238, 1.745, -14.538], [0.031, 10.756, -13.939], [-0.018, 4.756, -13.942], [2.13, 3.344, -13.298], [2.129, 7.602, -11.947], [-2.118, 7.495, -11.544], [4.163, 6.027, -11.61], [0.096, 6.026, -11.612], [2.127, 8.89, -9.722], [-0.019, 4.483, -9.518], [0.026, 10.485, -9.518], [-2.12, 8.971, -9.454], [2.126, 7.532, -7.489], [-2.122, 7.482, -7.386], [0.018, 6.056, -7.417], [-0.013, 0.055, -7.416], [0.0, 10.502, -5.309], [0.0, 4.501, -5.309], [-2.124, 8.954, -5.309], [2.124, 8.954, -5.309], [0.0, 0.047, -3.186], [-2.124, 7.501, -3.186], [0.0, 6.048, -3.186], [2.124, 7.501, -3.186], [0.0, 10.502, -1.062], [0.0, 4.501, -1.062], [-2.124, 8.954, -1.062], [2.124, 8.954, -1.062], [0.0, 0.047, 1.062], [-2.124, 7.501, 1.062], [0.0, 6.048, 1.062], [2.124, 7.501, 1.062], [0.0, 10.502, 3.186], [0.0, 4.501, 3.186], [-2.124, 8.954, 3.186], [2.124, 8.954, 3.186], [0.0, 0.047, 5.309], [-2.124, 7.501, 5.309], [0.0, 6.048, 5.309], [2.124, 7.501, 5.309], [-2.128, 8.956, 7.425], [2.12, 8.957, 7.425], [-0.004, 10.501, 7.431], [-0.004, 4.5, 7.431], [-0.006, 0.046, 9.559], [-0.007, 6.047, 9.559], [-2.13, 7.508, 9.528], [2.118, 7.508, 9.528], [-0.009, 4.552, 11.76], [-0.009, 10.553, 11.76], [-2.133, 8.772, 11.799], [2.115, 8.772, 11.799], [-2.134, 5.943, 13.315], [2.114, 5.943, 13.314], [-0.01, 3.158, 14.391], [-0.01, 9.158, 14.391], [-0.012, 0.179, 15.666], [-0.011, 6.18, 15.666], [-2.135, 4.69, 16.197], [2.113, 4.69, 16.191], [2.112, 7.698, 17.445], [-2.136, 7.699, 17.44], [-0.01, 5.007, 18.539], [-0.014, 11.008, 18.539], [-0.01, 1.97, 19.75], [-0.014, 7.971, 19.75], [-2.136, 6.547, 20.381], [2.111, 6.539, 20.371], [-2.136, 3.533, 21.553], [2.111, 3.534, 21.542], [-0.017, 6.885, 22.678], [-0.008, 0.884, 22.678]]}}, {"contact_face": "(001)", "contact_strains_percent": [4.1, -0.4], "area_angstrom2": 76.5, "formula": "As23Ca25Ge18In39P19", "electron_barrier_eV": -0.17, "hole_barrier_eV": 0.92, "interface_energy_J_per_m2": -0.18, "k_mesh": [4, 2, 1], "largest_force_eV_per_angstrom": 0.07, "relaxation_settled": true, "thickest_mixed_layer_angstrom": 3.6, "contact_atoms": 43, "contact_atoms_over_3.6_angstrom_from_the_semiconductors": 24, "structure_from_the_learned_potential": {"lattice_angstrom": [[0.0, 6.001, 0.0], [-12.744, 0.0, 0.0], [-6.088, -0.372, 43.121]], "species": ["Ge", "Ge", "Ca", "Ca", "Ge", "Ca", "In", "As", "As", "Ca", "Ca", "In", "As", "As", "In", "In", "In", "Ca", "Ca", "P", "P", "P", "In", "As", "As", "As", "In", "In", "In", "In", "In", "P", "P", "In", "P", "As", "As", "As", "In", "In", "In", "In", "P", "In", "P", "In", "P", "As", "As", "As", "In", "In", "In", "In", "P", "In", "P", "In", "P", "As", "As", "As", "In", "In", "In", "In", "P", "In", "P", "In", "P", "As", "In", "In", "As", "In", "As", "P", "P", "In", "In", "In", "P", "In", "In", "In", "As", "As", "Ca", "Ca", "P", "Ca", "As", "As", "Ca", "Ca", "Ca", "Ge", "Ge", "Ge", "Ca", "Ca", "Ca", "Ge", "Ge", "Ge", "Ca", "Ca", "Ca", "Ge", "Ge", "Ge", "Ca", "Ca", "Ca", "Ge", "Ge", "Ge", "Ca", "Ca", "Ca", "Ge", "Ge", "Ge"], "cartesian_positions_angstrom": [[-8.155, 1.475, -17.567], [-3.996, 3.486, -17.513], [-5.24, 0.279, -17.425], [-1.112, 2.189, -17.409], [-12.624, 5.296, -17.423], [-9.684, 4.154, -17.097], [-11.007, 1.052, -15.792], [-3.511, 1.806, -15.662], [-12.192, 3.629, -15.45], [-6.239, 3.064, -15.364], [-2.121, 4.982, -15.342], [-8.144, 0.397, -15.109], [-8.73, 3.996, -14.273], [-4.586, 5.182, -13.89], [-0.127, 1.251, -13.354], [-3.921, 2.805, -13.098], [-8.5, 1.811, -12.743], [-10.948, 4.585, -12.416], [-6.884, 4.894, -12.112], [-10.781, 1.616, -11.696], [-2.112, 1.788, -11.66], [-6.108, 1.83, -11.645], [-3.945, 0.062, -11.443], [-12.686, 4.667, -9.832], [-8.601, 4.544, -9.759], [-4.261, 4.476, -9.419], [-1.969, 3.09, -9.425], [-10.72, 2.924, -9.412], [-6.505, 2.979, -9.358], [-12.718, 5.963, -7.522], [-8.528, 5.956, -7.514], [-2.065, 1.503, -7.426], [-10.618, 1.441, -7.38], [-4.209, 0.12, -7.376], [-6.401, 1.44, -7.375], [-8.496, 4.501, -5.309], [-4.248, 4.501, -5.309], [-12.744, 4.501, -5.309], [-10.62, 2.953, -5.309], [-6.372, 2.953, -5.309], [-2.124, 2.953, -5.309], [-8.496, 0.047, -3.186], [-10.62, 1.5, -3.186], [-4.248, 0.047, -3.186], [-6.372, 1.5, -3.186], [-12.744, 0.047, -3.186], [-2.124, 1.5, -3.186], [-8.496, 4.501, -1.062], [-4.248, 4.501, -1.062], [-12.744, 4.501, -1.062], [-10.62, 2.953, -1.062], [-6.372, 2.953, -1.062], [-2.124, 2.953, -1.062], [-8.496, 0.047, 1.062], [-10.62, 1.5, 1.062], [-4.248, 0.047, 1.062], [-6.372, 1.5, 1.062], [-12.744, 0.047, 1.062], [-2.124, 1.5, 1.062], [-8.496, 4.501, 3.186], [-4.248, 4.501, 3.186], [-12.744, 4.501, 3.186], [-10.62, 2.953, 3.186], [-6.372, 2.953, 3.186], [-2.124, 2.953, 3.186], [-8.496, 0.047, 5.309], [-10.62, 1.5, 5.309], [-4.248, 0.047, 5.309], [-6.372, 1.5, 5.309], [-12.744, 0.047, 5.309], [-2.124, 1.5, 5.309], [-12.732, 4.439, 7.391], [-2.172, 2.964, 7.396], [-10.583, 2.967, 7.397], [-4.302, 4.5, 7.415], [-6.385, 2.93, 7.472], [-8.462, 4.564, 7.521], [-2.215, 1.2, 9.274], [-10.661, 1.484, 9.506], [-0.039, 5.914, 9.536], [-4.447, 5.902, 9.649], [-8.445, 0.13, 9.674], [-6.287, 1.762, 9.83], [-10.746, 3.287, 11.296], [-4.822, 3.662, 11.369], [-2.182, 2.4, 11.43], [-0.341, 4.409, 11.71], [-8.742, 4.928, 11.973], [-7.65, 2.135, 12.626], [-11.303, 5.931, 13.497], [-5.716, 4.563, 13.754], [-2.694, 4.288, 13.736], [-1.908, 1.3, 13.978], [-10.3, 2.79, 13.981], [-8.185, 4.515, 15.287], [-4.234, 0.608, 15.584], [-12.602, 2.644, 15.67], [-0.901, 5.661, 15.733], [-5.122, 3.466, 15.787], [-9.358, 1.332, 15.745], [-7.074, 1.915, 17.655], [-2.816, 3.94, 17.667], [-11.295, 5.863, 17.652], [-5.925, 5.011, 17.666], [-1.673, 1.009, 17.732], [-10.108, 2.91, 17.636], [-4.027, 0.607, 19.685], [-12.5, 2.591, 19.664], [-8.261, 4.592, 19.641], [-5.214, 3.523, 19.676], [-0.956, 5.489, 19.69], [-9.451, 1.478, 19.685], [-7.09, 1.908, 21.686], [-2.846, 3.897, 21.708], [-11.341, 5.902, 21.675], [-5.884, 5.022, 21.706], [-1.631, 1.001, 21.698], [-10.124, 3.019, 21.656], [-3.981, 0.58, 23.731], [-12.497, 2.659, 23.663], [-8.266, 4.62, 23.656], [-5.225, 3.488, 23.702], [-0.994, 5.468, 23.683], [-9.516, 1.517, 23.66]]}, "structure_relaxed_in_r2scan": {"lattice_angstrom": [[0.0, 6.001, 0.0], [-12.744, 0.0, 0.0], [-6.092, -0.364, 43.049]], "species": ["Ge", "Ge", "Ca", "Ca", "Ge", "Ca", "In", "As", "As", "Ca", "Ca", "In", "As", "As", "In", "In", "In", "Ca", "Ca", "P", "P", "P", "In", "As", "As", "As", "In", "In", "In", "In", "In", "P", "P", "In", "P", "As", "As", "As", "In", "In", "In", "In", "P", "In", "P", "In", "P", "As", "As", "As", "In", "In", "In", "In", "P", "In", "P", "In", "P", "As", "As", "As", "In", "In", "In", "In", "P", "In", "P", "In", "P", "As", "In", "In", "As", "In", "As", "P", "P", "In", "In", "In", "P", "In", "In", "In", "As", "As", "Ca", "Ca", "P", "Ca", "As", "As", "Ca", "Ca", "Ca", "Ge", "Ge", "Ge", "Ca", "Ca", "Ca", "Ge", "Ge", "Ge", "Ca", "Ca", "Ca", "Ge", "Ge", "Ge", "Ca", "Ca", "Ca", "Ge", "Ge", "Ge", "Ca", "Ca", "Ca", "Ge", "Ge", "Ge"], "cartesian_positions_angstrom": [[-8.116, 1.482, -17.539], [-3.98, 3.477, -17.487], [-5.247, 0.25, -17.382], [-1.092, 2.196, -17.368], [-12.658, 5.326, -17.431], [-9.683, 4.131, -17.076], [-11.092, 0.993, -15.722], [-3.49, 1.795, -15.642], [-12.174, 3.688, -15.428], [-6.239, 2.976, -15.347], [-2.119, 5.0, -15.334], [-8.322, 0.437, -15.081], [-8.655, 3.94, -14.32], [-4.594, 5.161, -13.887], [-0.147, 1.225, -13.342], [-3.928, 2.796, -13.098], [-8.503, 1.803, -12.732], [-10.909, 4.6, -12.483], [-6.9, 4.9, -12.147], [-10.813, 1.648, -11.706], [-2.116, 1.794, -11.665], [-6.09, 1.808, -11.65], [-3.94, 0.063, -11.455], [-12.689, 4.68, -9.828], [-8.604, 4.538, -9.766], [-4.256, 4.477, -9.427], [-1.967, 3.092, -9.429], [-10.734, 2.923, -9.431], [-6.489, 2.98, -9.376], [-12.72, 5.964, -7.528], [-8.53, 5.956, -7.527], [-2.067, 1.505, -7.419], [-10.622, 1.446, -7.38], [-4.212, 0.12, -7.391], [-6.406, 1.445, -7.376], [-8.496, 4.501, -5.309], [-4.248, 4.501, -5.309], [-12.744, 4.501, -5.309], [-10.62, 2.953, -5.309], [-6.372, 2.953, -5.309], [-2.124, 2.953, -5.309], [-8.496, 0.047, -3.186], [-10.62, 1.5, -3.186], [-4.248, 0.047, -3.186], [-6.372, 1.5, -3.186], [-12.744, 0.047, -3.186], [-2.124, 1.5, -3.186], [-8.496, 4.501, -1.062], [-4.248, 4.501, -1.062], [-12.744, 4.501, -1.062], [-10.62, 2.953, -1.062], [-6.372, 2.953, -1.062], [-2.124, 2.953, -1.062], [-8.496, 0.047, 1.062], [-10.62, 1.5, 1.062], [-4.248, 0.047, 1.062], [-6.372, 1.5, 1.062], [-12.744, 0.047, 1.062], [-2.124, 1.5, 1.062], [-8.496, 4.501, 3.186], [-4.248, 4.501, 3.186], [-12.744, 4.501, 3.186], [-10.62, 2.953, 3.186], [-6.372, 2.953, 3.186], [-2.124, 2.953, 3.186], [-8.496, 0.047, 5.309], [-10.62, 1.5, 5.309], [-4.248, 0.047, 5.309], [-6.372, 1.5, 5.309], [-12.744, 0.047, 5.309], [-2.124, 1.5, 5.309], [-12.733, 4.445, 7.39], [-2.169, 2.962, 7.41], [-10.584, 2.971, 7.404], [-4.292, 4.51, 7.41], [-6.38, 2.942, 7.481], [-8.467, 4.574, 7.515], [-2.209, 1.202, 9.286], [-10.655, 1.495, 9.507], [-0.032, 5.921, 9.547], [-4.466, 5.936, 9.646], [-8.434, 0.135, 9.691], [-6.295, 1.791, 9.841], [-10.761, 3.301, 11.29], [-4.818, 3.706, 11.368], [-2.188, 2.405, 11.447], [-0.35, 4.419, 11.714], [-8.754, 4.922, 11.979], [-7.671, 2.137, 12.614], [-11.313, 5.915, 13.526], [-5.706, 4.539, 13.766], [-2.719, 4.28, 13.782], [-1.937, 1.286, 13.979], [-10.298, 2.76, 13.974], [-8.162, 4.495, 15.292], [-4.243, 0.606, 15.597], [-12.602, 2.63, 15.673], [-0.899, 5.638, 15.747], [-5.094, 3.469, 15.824], [-9.345, 1.3, 15.754], [-7.072, 1.917, 17.668], [-2.812, 3.931, 17.678], [-11.292, 5.85, 17.656], [-5.939, 5.008, 17.693], [-1.677, 0.99, 17.735], [-10.102, 2.883, 17.638], [-4.018, 0.61, 19.686], [-12.505, 2.586, 19.656], [-8.268, 4.59, 19.642], [-5.228, 3.534, 19.678], [-0.955, 5.494, 19.683], [-9.455, 1.487, 19.685], [-7.088, 1.9, 21.682], [-2.848, 3.894, 21.711], [-11.347, 5.89, 21.669], [-5.861, 5.026, 21.689], [-1.606, 0.979, 21.682], [-10.125, 3.006, 21.639], [-3.971, 0.604, 23.718], [-12.5, 2.644, 23.625], [-8.269, 4.632, 23.626], [-5.242, 3.505, 23.671], [-0.994, 5.448, 23.664], [-9.517, 1.519, 23.634]]}}], "notes_on_the_results": {"notes": ["at electron barriers under 0.10 eV the Fermi level is inside r²SCAN's own conduction band, whose electrons may hold the barrier up", "in 3 of its 4 cells the two crystals have mixed, so the interface isn't abrupt: the barrier there is that of the mixed layer found, and not of the contact's own crystal and face, and the interface energy includes the heat of that reaction, as far as this thin cell and short search let it go", "the search could add or remove atoms at the chemical potentials given, as if from a reservoir, and the interface energy includes what that gained; had the two crystals been their only source, with pure elements left over or the alloy's proportions shifted, the same cells would give 0.33 J/m², or less if those elements reacted in turn"]}, "run_times": ["structure search with the learned potential PET-MAD, 5 runs (79 to 162 atoms): 446 to 882 s each on 16 vCPUs (AMD EPYC, Intel Xeon).", "r²SCAN relaxation in our DFT code, 4 runs (79 to 156 atoms): 93 to 320 s each on 16 vCPUs (AMD EPYC, Intel Xeon).", "r²SCAN single point in our DFT code (156 atoms): 289 s on 60 vCPUs (AMD EPYC).", "r²SCAN single point in our DFT code, 3 runs (79 to 124 atoms): 145 to 265 s each on 16 vCPUs (AMD EPYC, Intel Xeon)."]}